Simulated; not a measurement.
{"formula": "La2ScAu4Al3", "space_group": "P-4m2", "property": "relaxed structure and formation energy", "method": {"name": "r²SCAN", "program": "our DFT code", "known_error": "On alloys and other crystals with few anions or none in our tests, it missed measured formation enthalpies by 0.05 eV per atom and volumes by 1.5% on average. Its competing phases and elements may have used any of our builds. Put on one zero, their energies agreed within 0.13 meV per atom in nine of ten, but about one magnetic run in fifty ended in another state."}, "notes": ["A learned potential took the relaxation's first steps, and DFT finished it. No distortion of lower symmetry was looked for, except any that an order of spins or orbitals brings, so the crystal may be unstable against one.", "The values with spin–orbit coupling rest on a further run, with no atom moved. All the others leave it out. In our tests on six compounds, our DFT code and VASP differed by 0.01 eV per atom on average in the coupling's effect on the formation energy.", "The hull is built from a list of measured and predicted phases of these elements, in the same method. Most of those were relaxed by a learned potential and then loosely by DFT, which in a few left the potential's cell as it was.", "In our tests the cohesive energies of 22 transition metals missed by 0.4 eV per atom on average, and a compound carries its elements' errors in proportion.", "The states at the Fermi level are averaged over about 0.1 eV.", "A label such as Au1 counts that element's sites, in the structure's order.", "The formation energy is relative to double hcp La, hcp Sc (ferromagnetic in r²SCAN, unlike the real metal; the moments lower that metal by about 40 meV per Sc atom), fcc Au and fcc Al.", "Our list of phases has no other structure of this formula, so none was compared."], "structure": {"cell": {"a": 4.535, "c": 10.557}, "sites": [["La", "2g", 0, 0.5, 0.2632], ["Sc", "1a", 0, 0, 0], ["Au", "1c", 0.5, 0.5, 0.5], ["Au", "1d", 0, 0, 0.5], ["Au", "2g", 0, 0.5, 0.8601], ["Al", "1b", 0.5, 0.5, 0], ["Al", "2g", 0, 0.5, 0.6236]], "relaxed_in": "r²SCAN", "before_relaxation": {"source": "a calculated one from the Alexandria database", "space_group": "P-4m2", "cell": {"a": 4.546, "c": 10.646}, "sites": [["La", "2g", 0, 0.5, 0.2636], ["Sc", "1a", 0, 0, 0], ["Au", "1c", 0.5, 0.5, 0.5], ["Au", "1d", 0, 0, 0.5], ["Au", "2g", 0, 0.5, 0.8595], ["Al", "1b", 0.5, 0.5, 0], ["Al", "2g", 0, 0.5, 0.6243]]}}, "values": {"formation_energy_eV_per_atom": -0.8, "energy_above_hull_meV_per_atom": 42, "cohesive_energy_eV_per_atom": 4.44, "band_gap_eV": 0.0, "states_at_fermi_level_per_eV_per_atom": 0.6, "unenhanced_sommerfeld_coefficient_mJ_per_K2_per_mol_of_atoms": 1.41, "density_g_per_cm3": 9.11, "volume_Å3_per_atom": 21.71, "magnetic_order": "none", "formation_energy_with_spin_orbit_eV_per_atom": -0.837, "band_gap_with_spin_orbit_eV": 0.0, "states_at_fermi_level_with_spin_orbit_per_eV_per_atom": 0.6, "dimensions_of_bonding": 3, "is_polar": false, "nearest_neighbours_Å": {"Au–Al": 2.5, "Sc–Au": 2.71, "La–Au": 3.38}, "neighbours": {"La": "8 Au (4 at 3.38 and 4 at 3.46 Å), 6 Al (4 at 3.42 and 2 at 3.59 Å) and 2 Sc at 3.59 Å", "Sc": "4 Au at 2.71 Å, 4 Al at 3.21 Å and 4 La at 3.59 Å [distorted cuboctahedron]", "Au1 and Au2": "4 Al at 2.62 Å, 4 Au at 3.21 Å and 4 La at 3.38 Å [distorted cuboctahedron]", "Au3": "3 Al (1 at 2.50 and 2 at 2.71 Å), 2 Sc at 2.71 Å and 4 La at 3.46 Å", "Al1": "4 Au at 2.71 Å, 4 Sc at 3.21 Å and 4 La at 3.59 Å [distorted cuboctahedron]", "Al2": "5 Au (1 at 2.50 and 4 at 2.62 Å) and 4 La at 3.42 Å"}, "lowest_mixture_of_other_formulas": [{"formula": "LaAu2Al2", "space_group": "P4/nmm", "share_of_atoms": 0.5, "formation_energy_eV_per_atom": -0.83, "structure_is_by_analogy": true}, {"formula": "ScAuAl", "space_group": "P-62c", "share_of_atoms": 0.3, "formation_energy_eV_per_atom": -0.824, "structure_is_from": "the Materials Project"}, {"formula": "LaAu", "space_group": "Cmcm", "share_of_atoms": 0.2, "formation_energy_eV_per_atom": -0.9, "structure_is_from": "the Materials Project"}], "energy_above_that_mixture_meV_per_atom": 42}, "notes_on_the_results": {"notes": ["No lower state came from starting with parallel or opposed spins."]}, "run_times": {"relaxation_and_ground_state": ["The learned potential PET-MAD, first guess at the structure, which DFT may not use (10 atoms): 11 s on 4 vCPUs (AMD EPYC).", "Our DFT code, r²SCAN single point, 8 runs: from 9 s (10 atoms, 144 k-points, light settings) to 45 s (20 atoms, 72 k-points, spin-polarised, light settings) on 4 vCPUs (AMD EPYC), summing to 3.2 min.", "Our DFT code, r²SCAN single point (20 atoms, 72 k-points, spin-polarised, light settings): 23 s on 16 vCPUs (AMD EPYC).", "Our DFT code, r²SCAN relaxation (10 atoms, 196 k-points, 5 steps): 12 s on 16 vCPUs (AMD EPYC).", "Our DFT code, r²SCAN single point with band energies (10 atoms, 196 k-points, bands at 121 k-points): 15 s on 16 vCPUs (AMD EPYC).", "Our DFT code, r²SCAN single point with density of states (10 atoms, 147 k-points, 1,176-point k-mesh for the density of states): 11 s on 16 vCPUs (Intel Xeon).", "Our DFT code, r²SCAN+SOC single point with density of states (10 atoms, 147 k-points, 1,176-point k-mesh for the density of states): 36 s on 16 vCPUs (AMD EPYC).", "Together these used 40 vCPU-minutes."]}}